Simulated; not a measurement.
{"formula": "Ca2AgUS5", "space_group": "Cmc2_1", "property": "altermagnetism and spin splitting", "method": {"name": "r²SCAN", "program": "dft", "known_error": "Its classing of a given order agreed with a second analysis for all 137 antiferromagnets in our tests, so it is as sure as the calculated order and structure."}, "notes": ["These values belong to the calculated collinear order, which may well not be the real one, and another order would have others.", "The values leave out spin–orbit coupling.", "The remaining notes are on the crystal's structure and ground state.", "A partly filled 5f shell has several states in r²SCAN, and a calculation can end in one that is up to 0.1 eV per atom above the lowest, with another gap and another ranking of the magnetic orders.", "The moments on uranium are the spins alone, without the orbital moment, which opposes the spin and is usually as large or larger. The real moments on uranium, and their order, may be quite different, or they may vanish.", "r²SCAN puts the filled 5f levels of uranium too high and the empty ones too low, so the real gap may be much wider than r²SCAN's.", "With spin–orbit coupling a gap in r²SCAN is usually too narrow, so it needn't be nearer the real one than the gap without.", "r²SCAN can choose the wrong magnetic order, or give one to a crystal that really has none."], "caution": "The crystal's structure or ground state is in some doubt; see the notes after the results.", "structure": {"cell": {"a": 4.016, "b": 16.84, "c": 12.711}, "sites": [["Ag", "4a", 0, 0.0773, 0], ["Ca", "4a", 0, 0.3936, 0.1209], ["Ca", "4a", 0, 0.4266, 0.7915], ["U", "4a", 0, 0.267, 0.4119], ["S", "4a", 0, 0.004, 0.1701], ["S", "4a", 0, 0.1143, 0.4454], ["S", "4a", 0, 0.2283, 0.0478], ["S", "4a", 0, 0.2515, 0.7762], ["S", "4a", 0, 0.4152, 0.3734]], "relaxed_in": "r²SCAN", "starting_structure": "a calculated one from the Alexandria database"}, "values": {"is_altermagnet": false, "largest_spin_moment_within_a_sphere_μB": 1.19, "best_other_order_less_best_altermagnet_meV_per_magnetic_atom": -2.7}, "ground_state": {"method": "r²SCAN", "program": "dft", "energy_above_hull_meV_per_atom": 56, "magnetic_order": "antiferromagnetic"}, "notes_on_the_results": {"notes": ["In the calculated order, spins are opposed in all of the U–U pairs at 4.02 Å. The real crystal's pattern can be another.", "It isn't an altermagnet, since a translation takes one spin's atoms to the other's, which makes the two spins' bands the same at every k-point. Of the orders that were searched, the best altermagnet lies 2.7 meV per U higher. That compares the best order of each sort on the structure and k-points of the search's rougher runs, and so leaves out what each gains by relaxing.", "The remaining notes are on the crystal's structure and ground state.", "Started from a learned potential's guess instead, DFT relaxes the crystal into another form, with space group Cmc2_1 and 25.72 Å³ per atom, which is 12 meV per atom lower, and which the energy above the hull doesn't count.", "The ground state's band edges weren't searched for again with spin–orbit coupling, so its gap with that may be too wide."]}}